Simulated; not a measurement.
{"material": "amorphous Si₆₀B₄₀ oxynitride with 48% N", "nominal_atomic_percent": {"B": 16.32, "N": 28.42, "O": 30.79, "Si": 24.47}, "how_its_cells_were_made": "The learned potential PET-MAD-S 1.6 cooled 6 melts of about 100 atoms (starting temperature 3800 to 4200 K) at 100 to 120 K/ps, with its pressure corrected to DFT's, to 45% of their starting temperature, and then to 300 K in a few ps. VASP, in r²SCAN+rVV10 without spin, then relaxed each glass's atoms and volume at 0 K. Springs kept the hot anions from pairing. So fast a quench leaves more disorder than a real glass has, and the composition may really crystallise or unmix.", "cell": "Number 6 of 6. One cell's values scatter about the glass's.", "atoms_in_the_cell": {"B": 17, "N": 29, "O": 32, "Si": 25}, "structure": {"method": "A learned potential's quench, last relaxed in r²SCAN+rVV10 by our DFT code.", "cubic_cell_side_angstrom": 10.693, "positions_angstrom": {"B": [[2.6, 9.74, 9.71], [3.66, 6.28, 2.11], [2.1, 6.62, 8.65], [9.61, 8.25, 0.34], [3.94, 4.07, 2.81], [9.66, 1.93, 1.17], [3.25, 5.76, 4.29], [2.95, 3.7, 7.03], [3.31, 3.23, 5.03], [3.97, 8.17, 8.55], [9.9, 8.24, 4.76], [1.03, 4.91, 5.4], [10.09, 10.58, 0.09], [3.18, 3.6, 9.55], [2.6, 8.26, 1.26], [4.12, 5.49, 8.3], [2.88, 1.84, 2.98]], "N": [[7.64, 9.67, 7.94], [9.89, 8.38, 3.35], [2.94, 9.22, 8.41], [3.01, 9.28, 0.37], [8.41, 1.59, 1.74], [10.46, 5.45, 6.31], [3.73, 2.77, 2.28], [9.61, 9.4, 10.04], [3.12, 8.6, 5.46], [2.04, 6.01, 5.03], [0.57, 4.02, 4.14], [7.79, 6.4, 3.84], [3.7, 4.39, 4.17], [3.6, 6.79, 8.69], [1.49, 7.15, 7.48], [2.8, 6.85, 1.1], [2.6, 2.08, 4.35], [0.19, 7.71, 0.84], [9.91, 1.35, 10.47], [7.03, 8.74, 3.58], [3.81, 6.86, 3.45], [1.81, 3.76, 6.12], [4.43, 9.72, 2.86], [6.46, 7.4, 6.4], [2.02, 8.74, 2.61], [6.18, 2.3, 1.23], [3.14, 4.39, 8.33], [0.63, 1.62, 8.08], [3.99, 2.94, 6.34]], "O": [[9.52, 7.64, 8.04], [9.19, 4.69, 2.62], [9.62, 3.58, 8.16], [10.19, 10.03, 7.26], [8.67, 1.33, 7.98], [8.48, 7.93, 1.12], [7.0, 3.62, 3.48], [10.63, 2.67, 1.8], [2.38, 0.74, 2.32], [3.46, 1.39, 8.36], [0.31, 7.99, 5.61], [7.01, 0.76, 9.85], [6.65, 10.22, 1.38], [4.35, 0.08, 6.35], [7.9, 5.13, 7.32], [4.19, 5.05, 1.86], [1.29, 6.14, 9.66], [6.48, 0.9, 3.57], [6.97, 7.07, 8.8], [4.19, 0.84, 0.51], [5.34, 5.22, 7.78], [5.17, 8.79, 8.4], [10.55, 10.24, 1.39], [6.08, 1.44, 7.55], [8.65, 3.94, 5.29], [1.79, 0.13, 9.86], [4.32, 3.45, 10.29], [1.78, 10.66, 6.36], [0.82, 5.06, 1.46], [0.0, 1.53, 5.48], [8.77, 8.18, 5.5], [2.08, 2.85, 9.95]], "Si": [[6.15, 10.07, 2.93], [10.57, 6.95, 7.04], [0.38, 8.85, 2.16], [4.52, 1.53, 7.1], [7.04, 2.22, 2.71], [7.28, 7.65, 4.94], [1.96, 7.44, 5.86], [3.45, 10.5, 1.54], [3.09, 9.83, 6.72], [7.26, 0.63, 8.28], [6.6, 8.37, 7.87], [0.02, 4.12, 2.54], [6.67, 6.06, 7.55], [4.56, 2.41, 0.84], [1.99, 1.51, 9.06], [8.17, 4.7, 3.89], [1.12, 2.63, 4.95], [0.38, 0.59, 6.77], [9.27, 9.24, 8.34], [9.86, 2.08, 8.82], [9.21, 4.4, 6.77], [1.24, 6.35, 0.59], [3.4, 8.55, 3.69], [8.29, 7.8, 2.75], [7.11, 0.96, 0.71]]}}, "density": {"method": "The volume that VASP's r²SCAN+rVV10 gave after the learned potential's quench.", "known_error": "It was 4% from the measured density (root mean square) in 45 oxide glasses and dense films.", "g_per_cm3": 2.45}, "thermal_conductivity": {"method": "Calculated by the harmonic theory of Allen and Feldman, in r²SCAN+rVV10 without spin, by our plane-wave PAW DFT code. That relaxed the cell's atoms again at its volume, to 0.003 eV/Å, and found its force constants by perturbation theory, at 500 eV and Γ. They were interpolated to 4×4×4 wavevectors, with the long-ranged forces of the Born charges. A mode's diffusivity sums its couplings to the others by the heat flux, and we gave that sum's delta function a Gaussian's standard deviation of 1.9 meV, which is four spacings of the lower half of the modes. The modes have Bose–Einstein statistics, and the structure is frozen at every temperature. Anharmonicity, the long free paths of sound waves, any electrons' heat and a film's interfaces are left out.", "known_error": "It usually reads low, and it failed its check on films. For about 55 bulk oxide glasses at room temperature, it gave a median 0.8 of the measured value, and 0.65 to 1.1 for eight in ten. About a quarter of those were measured as diffusivities, which we multiplied by our own heat capacities. For 19 oxide and nitride films the median was 0.8 too, but that range was 0.5 to 1.6, and it predicted the changes between one laboratory's films no better than assuming none. In–Zn and In–Ga–Zn oxides read 0.45 to 0.75, and no oxide of Hf or Zr could be checked. Other temperatures are nearly unchecked, and the cold values can be much lower still, as Si₃N₄'s was at 100 K.", "at_300_k_w_per_m_k": 0.987, "along_x_y_and_z_at_300_k_w_per_m_k": [0.894, 1.12, 0.947], "by_temperature_w_per_m_k": {"100 K": 0.403, "150 K": 0.609, "200 K": 0.768, "250 K": 0.89, "300 K": 0.987, "400 K": 1.12, "500 K": 1.21, "600 K": 1.27}}, "dielectric_response": {"method": "Perturbation theory in r²SCAN+rVV10 by our DFT code, on a shifted 2×2×2 mesh, with the ions' part from the harmonic modes at Γ. One soft mode can dominate that part in a cell.", "known_error": "These weren't themselves checked against measurements. In 356 oxide cells both constants were a median 2% above those of a method in VASP, whose static constant erred by about 25% against measured oxides. That one was 1.6 to 1.8 times too high for five of nine films with much La or Zr, and only 0.4 to 0.6 of the four highest measured constants, those of Nb₂O₅, SrTa₂O₆, LaLuO₃ and a bismuth borate.", "electronic_dielectric_constant": 2.9, "static_dielectric_constant": 5.44, "mean_born_charges_e": {"B": 2.1, "N": -2.05, "O": -1.79, "Si": 3.24}}, "run_times": ["r²SCAN+rVV10 relaxation, perturbation theory with a field and Allen–Feldman sums in our DFT code (103 atoms): 306 s on 16 vCPUs (AMD EPYC)."]}